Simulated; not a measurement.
{"formula": "Ti6MnGa2", "space_group": "P-62m", "property": "relaxed structure and formation energy", "method": {"name": "r²SCAN", "program": "dft", "known_error": "On magnetic metals in our tests, it missed measured formation enthalpies by 0.08 eV per atom and volumes by 2% on average. Its competing phases and elements may have used any of our builds. Put on one zero, their energies agreed within 0.13 meV per atom in nine of ten, but about one magnetic run in fifty ended in another state."}, "notes": ["A learned potential took the relaxation's first steps, and DFT finished it. No distortion of lower symmetry was looked for, except any that an order of spins or orbitals brings, so the crystal may be unstable against one.", "The hull is built from a list of measured and predicted phases of these elements, in the same method. Most of those were relaxed by a learned potential and then loosely by DFT, which in a few left the potential's cell as it was.", "In our tests the cohesive energies of 22 transition metals missed by 0.4 eV per atom on average, and a compound carries its elements' errors in proportion.", "The states at the Fermi level are averaged over about 0.1 eV.", "A label such as Ti1 counts that element's sites, in the structure's order.", "The formation energy is relative to ω-Ti (lower in r²SCAN than its usual form), antiferromagnetic δ-Mn (lower in r²SCAN than its usual form) and α-Ga.", "Our list of phases has no other structure of this formula, so none was compared.", "r²SCAN can give a metal moments that are too large, or that the real one lacks, and can choose the wrong order."], "caution": "Some of these results are doubtful; see the notes after them.", "structure": {"cell": {"a": 7.347, "c": 3.118}, "sites": [["Ti", "3f", 0.3821, 0, 0], ["Ti", "3g", 0.7389, 0, 0.5], ["Mn", "1a", 0, 0, 0], ["Ga", "2d", "1/3", "2/3", 0.5]], "relaxed_in": "r²SCAN", "before_relaxation": {"source": "a calculated one from the Alexandria database", "space_group": "P-62m", "cell": {"a": 7.348, "c": 3.093}, "sites": [["Ti", "3f", 0.385, 0, 0], ["Ti", "3g", 0.7458, 0, 0.5], ["Mn", "1a", 0, 0, 0], ["Ga", "2d", "1/3", "2/3", 0.5]]}}, "values": {"formation_energy_eV_per_atom": -0.288, "energy_above_hull_meV_per_atom": 47, "cohesive_energy_eV_per_atom": 4.4, "band_gap_eV": 0.0, "states_at_fermi_level_per_eV_per_atom": 0.92, "unenhanced_sommerfeld_coefficient_mJ_per_K2_per_mol_of_atoms": 2.18, "density_g_per_cm3": 5.49, "volume_Å3_per_atom": 16.19, "magnetic_order": "antiferromagnetic", "kind_of_order_is_decided_in_this_method": true, "net_moment_μB_per_formula_unit": 0.0, "dimensions_of_bonding": 3, "is_polar": false, "nearest_neighbours_Å": {"Ti–Mn": 2.47, "Ti–Ga": 2.75}, "neighbours": {"Ti1": "4 Ga at 2.77 Å, 1 Mn at 2.81 Å and 8 Ti (4 at 2.93, 2 at 3.05 and 2 at 3.12 Å)", "Ti2": "2 Mn at 2.47 Å (78° apart), 2 Ga at 2.75 Å and 10 Ti at 2.93 to 3.32 Å", "Mn": "9 Ti (6 at 2.47 and 3 at 2.81 Å)", "Ga": "9 Ti (3 at 2.75 and 6 at 2.77 Å) and 2 Ga at 3.12 Å"}, "shortest_distances_of_other_pairs_Å": {"Mn–Mn": 3.12}, "lowest_mixture_of_other_formulas": [{"formula": "Ti3Ga", "space_group": "P6_3/mmc", "share_of_atoms": 0.444, "formation_energy_eV_per_atom": -0.346, "structure_is_from": "the Materials Project"}, {"formula": "Ti2Ga", "space_group": "P6_3/mmc", "share_of_atoms": 0.333, "formation_energy_eV_per_atom": -0.46, "structure_is_from": "the Materials Project"}, {"formula": "TiMn", "space_group": "Pm-3m", "share_of_atoms": 0.222, "formation_energy_eV_per_atom": -0.124, "structure_is_by_analogy": true}], "energy_above_that_mixture_meV_per_atom": 47}, "notes_on_the_results": {"notes": ["In its magnetic order, a distortion shifts atoms by up to 0.01 Å, which is averaged out in the structure that is given."]}, "run_times": {"relaxation_and_ground_state": ["The learned potential PET-OMat, first guess at the structure, which DFT may not use (9 atoms): 16 s on 4 vCPUs (AMD EPYC).", "r²SCAN single point, 11 runs: from 13 s (9 atoms, 300 k-points, light settings) to 3.0 min (18 atoms, 150 k-points, spin-polarised, light settings) on 4 vCPUs (AMD EPYC), summing to 13 min.", "r²SCAN single point, 10 runs (spin-polarised): from 13 s (18 atoms, 216 k-points, light settings) to 3.0 min (36 atoms, 144 k-points, light settings) on 16 vCPUs (AMD EPYC), summing to 9.6 min.", "r²SCAN relaxation, 5 runs (spin-polarised): from 24 s (9 atoms, 300 k-points, 6 steps) to 74 s (18 atoms, 135 k-points, 7 steps) on 16 vCPUs (AMD EPYC), summing to 3.2 min.", "r²SCAN single point, 4 runs (9 atoms, spin-polarised, light settings): from 1.9 min (432 k-points) to 3.5 min (300 k-points) on 4 vCPUs (AMD EPYC), summing to 11 min.", "r²SCAN single point with band energies (18 atoms, 300 k-points, bands at 153 k-points, spin-polarised): 1.8 min on 16 vCPUs (AMD EPYC).", "Together these used 5.5 vCPU-hours."]}}